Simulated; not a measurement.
{"formula": "Y3Ag3SnS8", "space_group": "R-3m", "property": "relaxed structure and formation energy", "method": {"name": "r²SCAN", "program": "dft", "known_error": "On compounds other than oxides and halides in our tests, it missed measured formation enthalpies by 0.06 eV per atom and volumes by 1.6% on average. Its competing phases and elements may have used one too. Put on one zero, their energies agreed within 0.13 meV per atom in nine of ten, but about one magnetic run in fifty ended in another state."}, "notes": ["A learned potential took the relaxation's first steps, and DFT finished it. No distortion of lower symmetry was looked for, except any that an order of spins or orbitals brings, so the crystal may be unstable against one.", "The values with spin–orbit coupling rest on a further run, with no atom moved. All the others leave it out.", "The hull is built from a list of measured and predicted phases of these elements, in the same method. Most of those were relaxed by a learned potential and then loosely by DFT, which in a few left the potential's cell as it was.", "In our tests the cohesive energies of 22 transition metals missed by 0.4 eV per atom on average, and a compound carries its elements' errors in proportion.", "A label such as S1 counts that element's sites, in the structure's order.", "The formation energy is relative to fcc Ag, hcp Y (ferromagnetic in r²SCAN, unlike the real metal; the moments lower that metal by about 40 meV per Y atom), grey Sn and orthorhombic S₈.", "Our list of phases has no other structure of this formula, so none was compared.", "r²SCAN puts Cu's and Ag's filled d levels too high, so such a compound's gap is typically 0.6 to 1.1 eV too narrow, and can close."], "caution": "Some of these results are doubtful; see the notes after them.", "structure": {"cell": {"a": 7.89, "c": 18.86}, "sites": [["Ag", "9d", 0.5, 0, 0.5], ["Y", "9e", 0.5, 0, 0], ["Sn", "3a", 0, 0, 0], ["S", "6c", 0, 0, 0.2554], ["S", "18h", 0.1564, 0.8436, 0.0779]], "relaxed_in": "r²SCAN", "before_relaxation": {"source": "a calculated one from the Alexandria database", "space_group": "R-3m", "cell": {"a": 7.927, "c": 18.945}, "sites": [["Ag", "9d", 0.5, 0, 0.5], ["Y", "9e", 0.5, 0, 0], ["Sn", "3a", 0, 0, 0], ["S", "6c", 0, 0, 0.2557], ["S", "18h", 0.1568, 0.8432, 0.078]]}}, "values": {"formation_energy_eV_per_atom": -1.308, "energy_above_hull_meV_per_atom": 43, "cohesive_energy_eV_per_atom": 4.5, "band_gap_eV": 0.44, "gap_is_direct": false, "least_direct_gap_eV": 0.81, "density_g_per_cm3": 4.73, "volume_Å3_per_atom": 22.6, "magnetic_order": "none", "formation_energy_with_spin_orbit_eV_per_atom": -1.305, "band_gap_with_spin_orbit_eV": 0.44, "least_direct_gap_with_spin_orbit_eV": 0.8, "dimensions_of_bonding": 3, "is_polar": false, "nearest_neighbours_Å": {"Sn–S": 2.59, "Y–S": 2.71, "Ag–S": 2.77}, "neighbours": {"Ag": "6 S (4 at 2.77 and 2 at 2.83 Å) [AgS₆ octahedron, angles 84 to 96°]", "Y": "6 S (2 at 2.71 and 4 at 2.77 Å) [YS₆ octahedron, angles 82 to 98°]", "Sn": "6 S at 2.59 Å [SnS₆ octahedron]", "S1": "3 Y at 2.71 Å and 3 Ag at 2.83 Å", "S2": "1 Sn at 2.59 Å, 2 Y at 2.77 Å and 2 Ag at 2.77 Å"}, "shortest_distances_of_other_pairs_Å": {"Ag–Y": 3.88, "Ag–Sn": 3.88, "Ag–Ag": 3.95, "Y–Y": 3.95, "Y–Sn": 3.95}, "lowest_mixture_of_other_formulas": [{"formula": "YAgS2", "space_group": "Pnma", "share_of_atoms": 0.8, "formation_energy_eV_per_atom": -1.566, "structure_is_by_analogy": true}, {"formula": "SnS2", "space_group": "P-3m1", "share_of_atoms": 0.2, "formation_energy_eV_per_atom": -0.492, "structure_is_from": "the Materials Project"}], "energy_above_that_mixture_meV_per_atom": 43}, "notes_on_the_results": {"notes": ["With a gap as narrow as this crystal's, r²SCAN can put the wrong valley lowest, as it does in Ge.", "Through its 6 S, Ag shares edges with 4 Ag, 4 Y and 2 Sn, and corners with 6 Y. Through its 6 S, Y shares edges with 4 Ag, 4 Y and 2 Sn, and corners with 6 Ag. Through its 6 S, Sn shares edges with 6 Ag and 6 Y.", "No moments survive from a start with parallel spins.", "The band gap is indirect, from the zone-boundary point k = (0.5, 0, 0.5) to Γ. The least direct gap lies at the zone-boundary point k = (0, 0, 1.5). Here k is in the reciprocal axes of the conventional cell."]}, "run_times": {"relaxation_and_ground_state": ["The learned potential PET-MAD, first guess at the structure, which DFT may not use (15 atoms): 16 s on 4 vCPUs (AMD EPYC).", "r²SCAN single point, 4 runs (15 atoms): from 10 s (50 k-points) to 20 s (128 k-points) on 4 vCPUs, summing to 61 s.", "r²SCAN relaxation (15 atoms, 4×4×4 k-mesh, 5 steps): 8 s on 16 vCPUs (AMD EPYC).", "r²SCAN single point with band energies (15 atoms, 4×4×4 k-mesh, bands at 61 k-points): 9 s on 16 vCPUs (AMD EPYC).", "r²SCAN single point with band energies (15 atoms, 4×4×4 k-mesh, bands at 29 k-points): 16 s on 4 vCPUs (AMD EPYC).", "r²SCAN+SOC single point with band energies (15 atoms, 50 k-points, bands at 8 k-points): 15 s on 16 vCPUs (AMD EPYC).", "Together these used 15 vCPU-minutes."]}}